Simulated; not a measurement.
{"formula": "Rb3AcSb2Se6", "space_group": "C2/m", "property": "Bader charges", "method": {"name": "r²SCAN+rVV10, with Bader's analysis of the density", "program": "our DFT code", "known_error": "In our tests on over 100 crystals, our DFT code's and VASP's mean charges of an element differed by 0.01 e in the median, and by about 0.3 e at most, in perchlorates, where our DFT code's match a calculation with all the electrons."}, "notes": ["A Bader charge is not an oxidation state: in a salt it's usually smaller, and in an alloy it also counts how the atoms share the space.", "Our own script averages the atoms' charges, and gives any maximum of the density on a bond between two like atoms of a non-metal or metalloid to those atoms.", "The values leave out spin–orbit coupling.", "The remaining notes are on the crystal's structure and ground state.", "The gap in r²SCAN+rVV10 is typically 20 to 30% too narrow, by our tests."], "values": {"mean_charges_e": {"Rb": 0.78, "Ac": 1.99, "Sb": 1.07, "Se": -1.08}, "mean_basin_volumes_Å3": {"Rb": 29.0, "Ac": 26.0, "Sb": 23.1, "Se": 38.0}}, "structure": {"cell": {"a": 7.508, "b": 13.006, "c": 8.325, "beta": 107.57}, "sites": [["Rb", "2a", 0, 0, 0], ["Rb", "4g", 0, 0.3366, 0], ["Ac", "2d", 0, 0.5, 0.5], ["Sb", "4h", 0, 0.1671, 0.5], ["Se", "4i", 0.2162, 0, 0.7026], ["Se", "8j", 0.244, 0.3242, 0.7038]], "relaxed_in": "r²SCAN+rVV10", "starting_structure": "a calculated one from the Alexandria database"}, "ground_state": {"method": "r²SCAN+rVV10", "program": "our DFT code", "energy_above_hull_meV_per_atom": 38, "magnetic_order": "none"}, "run_times": {"this_property": ["Our DFT code, r²SCAN+rVV10 single point with Bader charges (12 atoms, 100 k-points): 17 s on 16 vCPUs (AMD EPYC)."]}}